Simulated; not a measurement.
{"series": "Sb on Si's site in β-Si3N4, at each charge, as a scatterer of heat", "what_changes": "the charge", "about": "These values are gathered from the members' own records, and the series may have further members that aren't given here. A pair of members is compared in the methods that have both. The methods disagree on it if two put it in opposite orders, each by more than any stated margin, and it's otherwise too close to tell if one is within that margin. Signs are counted likewise. A percentage is null where the mean size is within the margin. Agreement between methods doesn't show that they're right.", "quantities": [{"quantity": "the thermal resistivity that 1e20 defects per cm³ add at 300 K, in m K/kW", "methods_and_checks": ["Each value is from VASP's force constants in that method, our T-matrix for one defect, and phono3py's Boltzmann equation, with our own sum over the three lowest branches. HSE06 and PBEsol take part of their force constants from r²SCAN, so the three aren't independent. Scattering by free carriers is left out, and for dopants that give them the measured added resistivity is typically four times r²SCAN's. For other impurities r²SCAN's is typically off by a factor of 1.6, either way. Both missed our pass mark of 1.5. Defects nearly always lower the conductivity, so the tally of signs says little here."], "members": [{"member": "a charge of +1", "note": "Our conductivity of pure β-Si3N4 is 1.5 to 2 times the measured one.", "r²SCAN": 8.39, "HSE06": 8.22, "PBEsol": 9.74}, {"member": "a charge of −1", "note": "In r²SCAN the guest has moved 1.7 Å off the site of the Si that it replaces, so it isn't a plain substitution, and is more like an interstitial beside a vacancy. Our conductivity of pure β-Si3N4 is 1.5 to 2 times the measured one.", "r²SCAN": 9.66, "HSE06": 9.69, "PBEsol": 11.2}], "agreement": {"all methods": {"on_each_member's_sign": {"agree": 2, "disagree": 0}, "on_each_pair's_order": {"agree": 1, "disagree": 0}}, "HSE06 against r²SCAN": {"on_each_member's_sign": {"agree": 2, "disagree": 0}, "on_each_pair's_order": {"agree": 1, "disagree": 0}, "mean_difference": -0.07, "mean_absolute_difference_as_percent_of_the_mean_size": 1.1, "mean_absolute_difference_in_changes_between_members_as_percent_of_their_mean_size": 15.7}, "PBEsol against r²SCAN": {"on_each_member's_sign": {"agree": 2, "disagree": 0}, "on_each_pair's_order": {"agree": 1, "disagree": 0}, "mean_difference": 1.44, "mean_absolute_difference_as_percent_of_the_mean_size": 16.0, "mean_absolute_difference_in_changes_between_members_as_percent_of_their_mean_size": 15.0}}}, {"quantity": "the fall in the conductivity, as a mean over directions, at 300 K with 1e20 defects per cm³, in per cent", "methods_and_checks": ["Each value is from VASP's force constants in that method, our T-matrix for one defect, and phono3py's Boltzmann equation, with our own sum over the three lowest branches. HSE06 and PBEsol take part of their force constants from r²SCAN, so the three aren't independent. Scattering by free carriers is left out, and for dopants that give them the measured added resistivity is typically four times r²SCAN's. For other impurities r²SCAN's is typically off by a factor of 1.6, either way. Both missed our pass mark of 1.5. Defects nearly always lower the conductivity, so the tally of signs says little here."], "members": [{"member": "a charge of +1", "note": "Our conductivity of pure β-Si3N4 is 1.5 to 2 times the measured one.", "r²SCAN": 63.6, "HSE06": 63.0, "PBEsol": 61.6}, {"member": "a charge of −1", "note": "In r²SCAN the guest has moved 1.7 Å off the site of the Si that it replaces, so it isn't a plain substitution, and is more like an interstitial beside a vacancy. Our conductivity of pure β-Si3N4 is 1.5 to 2 times the measured one.", "r²SCAN": 66.8, "HSE06": 66.8, "PBEsol": 64.9}], "agreement": {"margin": 1.0, "all methods": {"on_each_member's_sign": {"agree": 2, "disagree": 0}, "on_each_pair's_order": {"agree": 1, "disagree": 0}}, "HSE06 against r²SCAN": {"on_each_member's_sign": {"agree": 2, "disagree": 0}, "on_each_pair's_order": {"agree": 1, "disagree": 0}, "mean_difference": -0.3, "mean_absolute_difference_as_percent_of_the_mean_size": 0.5, "mean_absolute_difference_in_changes_between_members_as_percent_of_their_mean_size": 18.8}, "PBEsol against r²SCAN": {"on_each_member's_sign": {"agree": 2, "disagree": 0}, "on_each_pair's_order": {"agree": 1, "disagree": 0}, "mean_difference": -1.95, "mean_absolute_difference_as_percent_of_the_mean_size": 3.0, "mean_absolute_difference_in_changes_between_members_as_percent_of_their_mean_size": 3.1}}}, {"quantity": "the guest's mean stiffness against being moved alone, as a change in per cent from that of the atom that it replaces", "methods_and_checks": ["Each value is from VASP's force constants in that method, our T-matrix for one defect, and phono3py's Boltzmann equation, with our own sum over the three lowest branches. HSE06 and PBEsol take part of their force constants from r²SCAN, so the three aren't independent. Scattering by free carriers is left out, and for dopants that give them the measured added resistivity is typically four times r²SCAN's. For other impurities r²SCAN's is typically off by a factor of 1.6, either way. Both missed our pass mark of 1.5."], "members": [{"member": "a charge of +1", "note": "Our conductivity of pure β-Si3N4 is 1.5 to 2 times the measured one.", "r²SCAN": 10.0, "HSE06": 13.0, "PBEsol": 8.0}, {"member": "a charge of −1", "note": "In r²SCAN the guest has moved 1.7 Å off the site of the Si that it replaces, so it isn't a plain substitution, and is more like an interstitial beside a vacancy. Our conductivity of pure β-Si3N4 is 1.5 to 2 times the measured one.", "r²SCAN": -38.0, "HSE06": -37.0, "PBEsol": -40.0}], "agreement": {"margin": 2.0, "all methods": {"on_each_member's_sign": {"agree": 2, "disagree": 0}, "on_each_pair's_order": {"agree": 1, "disagree": 0}}, "HSE06 against r²SCAN": {"on_each_member's_sign": {"agree": 2, "disagree": 0}, "on_each_pair's_order": {"agree": 1, "disagree": 0}, "mean_difference": 2.0, "mean_absolute_difference_as_percent_of_the_mean_size": 8.3, "mean_absolute_difference_in_changes_between_members_as_percent_of_their_mean_size": 4.2}, "PBEsol against r²SCAN": {"on_each_member's_sign": {"agree": 2, "disagree": 0}, "on_each_pair's_order": {"agree": 1, "disagree": 0}, "mean_difference": -2.0, "mean_absolute_difference_as_percent_of_the_mean_size": 8.3, "mean_absolute_difference_in_changes_between_members_as_percent_of_their_mean_size": 0.0}}}]}